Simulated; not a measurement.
{"formula": "C17H12N2O3", "space_group": "Cc", "property": "relaxed structure and formation energy", "method": {"name": "r²SCAN+rVV10", "program": "dft", "known_error": "On molecular and organic crystals with hydrogen in our tests, none with a Hubbard U, it put 14 formation energies 0.1 eV per atom below their measured enthalpies, and made volumes 5% too small, on average. Its competing phases and elements may have used any of our builds. Put on one zero, their energies agreed within 0.13 meV per atom in nine of ten, but about one magnetic run in fifty ended in another state."}, "notes": ["The hull is built from a list of measured and predicted phases of these elements, in the same method. Most of those were relaxed by a learned potential and then loosely by DFT, which in a few left the potential's cell as it was.", "The formation energy leaves out zero-point energy, which matters with so much hydrogen, and in our tests those of compounds rich in N–H bonds lay 0.06 to 0.19 eV per atom below their measured enthalpies.", "The cohesive energy is relative to free atoms, and not to free molecules.", "An organic compound can lie far above the hull and still keep, since its bonds change only over high barriers.", "The groups are judged by their atoms' distances, and leave out bonds to metals.", "A label such as C1 counts that element's sites, in the structure's order.", "The formation energy is relative to graphite, H₂ molecules, O₂ molecules and N₂ molecules.", "Our list of phases has no other structure of this formula, so none was compared.", "In a crystal of molecules, the gap in r²SCAN+rVV10 was typically 35 to 45% narrower than by G₀W₀ in our tests."], "values": {"formation_energy_eV_per_atom": -0.185, "energy_above_hull_meV_per_atom": 187, "cohesive_energy_eV_per_atom": 5.4, "band_gap_eV": 2.34, "gap_is_direct": false, "least_direct_gap_eV": 2.35, "density_g_per_cm3": 1.54, "volume_Å3_per_atom": 9.25, "magnetic_order": "none", "covalent_groups_of_non_metals_per_formula_unit": {"C17H12N2O3": 1}, "dimensions_of_bonding": 0, "is_polar": true, "nearest_neighbours_Å": {"H–N": 1.02, "H–O": 1.02, "C–H": 1.08, "C–O": 1.22, "C–N": 1.33, "C–C": 1.37}, "neighbours": {"C1, C5, C6, C7, C10, C11, C12 and C16": "1 H at 1.08 to 1.09 Å and 2 C at 1.37 to 1.42 Å (C–C–C 119 to 121°)", "C2 and C17": "1 H at 1.08 Å, 1 N at 1.33 to 1.34 Å and 1 C at 1.39 Å (N–C–C 123°)", "C3": "2 O at 1.22 and 1.33 Å (123° apart) and 1 C at 1.48 Å", "C4, C8, C9 and C15": "3 C at 1.38 to 1.49 Å", "C13": "2 C at 1.38 and 1.42 Å and 1 N at 1.41 Å", "C14": "1 O at 1.24 Å, 1 N at 1.35 Å and 1 C at 1.49 Å", "H1, H3, H4, H5, H6, H7, H8, H9, H11 and H12": "1 C at 1.08 to 1.09 Å", "H2": "1 O at 1.02 Å, facing 1 N at 1.64 Å (O–H···N 174°)", "H10": "1 N at 1.02 Å, facing 1 O at 1.88 Å (N–H···O 169°)", "O1": "1 H at 1.02 Å and 1 C at 1.33 Å", "O2 and O3": "1 C at 1.22 to 1.24 Å", "N1": "2 C at 1.33 and 1.34 Å (119° apart)", "N2": "1 H at 1.02 Å and 2 C at 1.35 and 1.41 Å (C–N–C 127°)"}, "lowest_mixture_of_other_formulas": [{"formula": "C", "share_of_atoms": 0.5}, {"formula": "NH3·H2O", "space_group": "Pbca", "share_of_atoms": 0.412, "formation_energy_eV_per_atom": -0.675}, {"formula": "H2O", "space_group": "R-3", "share_of_atoms": 0.088, "formation_energy_eV_per_atom": -1.067, "structure_is_from": "the Materials Project"}], "energy_above_that_mixture_meV_per_atom": 187}, "structure": {"cell": {"a": 25.758, "b": 6.115, "c": 8.286, "beta": 105.42}, "sites": [["C", "4a", 0, -0.0023, 0], ["C", "4a", 0.0246, 0.1413, 0.9133], ["C", "4a", 0.1027, 0.5054, 0.7004], ["C", "4a", 0.1472, 0.3665, 0.1646], ["C", "4a", 0.1578, 0.1494, 0.2226], ["C", "4a", 0.1804, 0.4676, 0.0812], ["C", "4a", 0.2021, 0.0408, 0.2018], ["C", "4a", 0.2258, 0.3589, 0.0565], ["C", "4a", 0.2376, 0.1424, 0.1206], ["C", "4a", 0.2609, 0.4572, 0.9719], ["C", "4a", 0.2837, 0.0333, 0.1003], ["C", "4a", 0.3053, 0.3486, 0.9527], ["C", "4a", 0.3171, 0.1344, 0.0181], ["C", "4a", 0.3899, 0.1412, 0.5682], ["C", "4a", 0.4362, 0.2194, 0.5077], ["C", "4a", 0.4552, 0.4318, 0.5476], ["C", "4a", 0.4641, 0.0862, 0.423], ["H", "4a", 0.0177, 0.162, 0.5337], ["H", "4a", 0.0448, 0.4847, 0.3033], ["H", "4a", 0.0596, 0.0938, 0.8726], ["H", "4a", 0.131, 0.0699, 0.285], ["H", "4a", 0.1714, 0.3665, 0.5364], ["H", "4a", 0.2104, 0.1246, 0.7484], ["H", "4a", 0.2519, 0.3792, 0.4217], ["H", "4a", 0.2916, 0.1317, 0.6467], ["H", "4a", 0.3317, 0.4236, 0.8858], ["H", "4a", 0.3727, 0.0922, 0.8842], ["H", "4a", 0.4347, 0.4639, 0.117], ["H", "4a", 0.4526, 0.0829, 0.8941], ["O", "4a", 0.0707, 0.3788, 0.2696], ["O", "4a", 0.0968, 0.3096, 0.6717], ["O", "4a", 0.3794, 0.2322, 0.689], ["N", "4a", 0.007, 0.3455, 0.8757], ["N", "4a", 0.3625, 0.0327, 0.9868]], "relaxed_in": "r²SCAN+rVV10", "before_relaxation": {"source": "a measured one from the Crystallography Open Database", "space_group": "Cc", "cell": {"a": 25.901, "b": 6.21, "c": 8.608, "beta": 103.26}, "sites": [["C", "4a", 0, 0.0029, 0], ["C", "4a", 0.0245, 0.1382, 0.9124], ["C", "4a", 0.105, 0.4948, 0.6933], ["C", "4a", 0.1497, 0.3749, 0.1595], ["C", "4a", 0.1594, 0.1624, 0.2179], ["C", "4a", 0.1829, 0.4691, 0.0763], ["C", "4a", 0.2027, 0.0515, 0.196], ["C", "4a", 0.2277, 0.3577, 0.0498], ["C", "4a", 0.2382, 0.1469, 0.1128], ["C", "4a", 0.2627, 0.4492, 0.9634], ["C", "4a", 0.2834, 0.0333, 0.0899], ["C", "4a", 0.3061, 0.3389, 0.9424], ["C", "4a", 0.3167, 0.1288, 0.0072], ["C", "4a", 0.39, 0.1368, 0.5609], ["C", "4a", 0.4366, 0.2192, 0.5031], ["C", "4a", 0.4553, 0.4253, 0.5468], ["C", "4a", 0.4644, 0.0931, 0.4166], ["H", "4a", 0.0133, 0.1346, 0.5273], ["H", "4a", 0.0523, 0.485, 0.2843], ["H", "4a", 0.0544, 0.0884, 0.8807], ["H", "4a", 0.1361, 0.0978, 0.2716], ["H", "4a", 0.1758, 0.392, 0.5367], ["H", "4a", 0.2089, 0.0876, 0.736], ["H", "4a", 0.2559, 0.4135, 0.4203], ["H", "4a", 0.2905, 0.105, 0.6307], ["H", "4a", 0.3288, 0.4013, 0.8857], ["H", "4a", 0.3701, 0.07, 0.8823], ["H", "4a", 0.4381, 0.4867, 0.1064], ["H", "4a", 0.4526, 0.0463, 0.8893], ["O", "4a", 0.073, 0.3924, 0.2618], ["O", "4a", 0.0992, 0.3064, 0.6632], ["O", "4a", 0.3799, 0.214, 0.6816], ["N", "4a", 0.0075, 0.3366, 0.8711], ["N", "4a", 0.3618, 0.0227, 0.975]]}}, "measured": ["Measured at an unlisted temperature: a = 25.901 Å, b = 6.210 Å, c = 8.608 Å and β = 103.26° (Song and Lee, Acta Crystallographica E, 2012; COD 2235555). The relaxed volume is 6.6% smaller. In the measured cell, the relaxed fractional coordinates put every atom but H within 0.12 Å of its measured place, and every H within 0.24 Å. A measured place of H is often rough, above all where it was found with X-rays, which hardly see H and put it too near the atom that it is bonded to."], "notes_on_the_results": {"notes": ["DFT reaches this structure both by itself and after a learned potential has taken the relaxation's first steps. No distortion of lower symmetry was looked for, except any that an order of spins or orbitals brings, so the crystal may be unstable against one.", "Its volume ends 7% smaller than in the measured structure from which it began. The calculation leaves out thermal and zero-point expansion.", "The strongest bonds, judged by their lengths, form separate C₁₇H₁₂O₃N₂ groups, and the shortest contact between those is H–N at 1.64 Å. Between atoms other than H it is O–N at 2.66 Å.", "No moments survive from a start with parallel spins.", "The band gap is indirect, from a point near k = (1, 0.27, 0) to the zone-boundary point k = (1, 0, 0). At their nearest, the two edges' k-points lie 0.27 Å⁻¹ apart. The least direct gap lies at the zone-boundary point k = (1, 0, 0). Here k is in the reciprocal axes of the conventional cell."]}, "run_times": {"relaxation_and_ground_state": ["The learned potential PET-MAD, first guess at the structure, which DFT may not use (68 atoms): 48 s on 4 vCPUs (AMD EPYC).", "r²SCAN+rVV10 single point, 2 runs (68 atoms, 15 k-points, spin-polarised): 15 to 23 s each on 16 vCPUs.", "r²SCAN+rVV10 relaxation, 5 runs (68 atoms): from 16 s (15 k-points, 2 steps) to 26 s (15 k-points, 13 steps) on 16 vCPUs, summing to 1.8 min.", "r²SCAN+rVV10 single point with band energies, 2 runs (68 atoms, 15 k-points): 13 s (bands at 14 k-points) and 25 s (bands at 48 k-points) on 16 vCPUs (AMD EPYC).", "Together these used 52 vCPU-minutes."]}}